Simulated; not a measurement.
{"formula": "CsCeCr2O8", "space_group": "C2/m", "property": "magnetic ground state among collinear orders", "method": {"name": "r²SCAN+U (U = 1 eV on Ce and 1 eV on Cr)", "program": "dft", "known_error": "On oxides and halides of Ce and uranium we have tested it on only two measured magnets, which are too few to give its error."}, "notes": ["The moments are spins alone, and a site's is that within a sphere whose radius is about 0.4 of its atom's shortest bond.", "The electrons with a U may settle in several states, and this is the lowest that a search found in this cell. The moment on Ce is the spin alone, without the orbital moment, which opposes the spin and is usually larger.", "In our tests on UO₂, CeO₂ and CeF₃, the gap in r²SCAN+U was about 1 to 3 eV too narrow (against the measured gaps in Chen and Kaltsoyannis, J. Phys. Chem. C 126, 11426, 2022; Lukens et al., Chemical Science, 2023; and Itoh et al., Journal of Luminescence, 2009)."], "caution": "Some of these results are doubtful; see the notes after them.", "structure": {"cell": {"a": 9.247, "b": 5.903, "c": 8.916, "beta": 95.28}, "sites": [["Cs", "2a", 0, 0, 0], ["Ce", "2c", 0, 0, 0.5], ["Cr", "4i", 0.3843, 0, 0.7123], ["O", "4i", 0.253, 0, 0.5745], ["O", "4i", 0.3214, 0, 0.8736], ["O", "8j", 0.0155, 0.2698, 0.3036]], "relaxed_in": "r²SCAN+U (U = 1 eV on Ce and 1 eV on Cr)", "starting_structure": "a calculated one from the Alexandria database"}, "values": {"magnetic_order": "ferromagnetic", "kind_of_order_is_decided_in_this_method": false, "net_moment_μB_per_formula_unit": 1.0, "magnetisation_T": 0.048, "site_moments_μB": {"Ce": 0.95}, "list_of_orders": [{"order": "spins opposed in all of the Ce–Ce pairs at 5.49 Å and none at 8.92 Å", "energy_meV_per_magnetic_atom": -0.2}, {"order": "spins opposed in all of the Ce–Ce pairs at 5.49 Å and all at 8.92 Å", "energy_meV_per_magnetic_atom": -0.1}, {"order": "spins opposed in half of the Ce–Ce pairs at 5.49 Å and all at 8.92 Å", "energy_meV_per_magnetic_atom": -0.1}, {"order": "spins opposed in none of the Ce–Ce pairs at 5.49 Å and all at 8.92 Å", "energy_meV_per_magnetic_atom": -0.1}, {"order": "parallel spins", "energy_meV_per_magnetic_atom": 0}]}, "ground_state": {"method": "r²SCAN+U", "program": "dft", "energy_above_hull_meV_per_atom": 50}, "notes_on_the_results": {"notes": ["By their coarse meshes of k-points, the list's energies can be several meV off.", "The lowest orders that were compared lie within 1 meV per magnetic atom of each other, so in this method the crystal would order only below about 10 K, if at all, unless other pairs of spins couple more strongly.", "The magnetic order is undecided, since the lowest states are too close to rank with confidence. One of them has opposed spins and no net moment, and the values are for another.", "This is the lowest state found from 16 collinear starts. The list's distances and energies, per Ce, are from rougher runs with fewer k-points, on the structure relaxed from parallel spins. With the full k-points, and relaxed only where that promised a gain, the best other state lies within 0.1 meV per Ce of it. The list leaves out further states, from 0.0 up."]}}